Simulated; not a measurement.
{"formula": "AgV3O8", "space_group": "C2/m", "property": "spin–orbit splittings at the band edges", "method": {"name": "r²SCAN with spin–orbit coupling", "program": "dft", "known_error": "In our tests on 11 semiconductors with no atom heavier than tellurium, r²SCAN's split-off energies were typically 5% under the measured ones (in Carrier and Wei, arXiv:cond-mat/0403409), while its gaps are usually too narrow, and its spin splittings have had only one test against measurement (Sakano et al., arXiv:1205.3005)."}, "notes": ["The bands, and so the gap, were made self-consistent with spin–orbit coupling, with no atom moved.", "The crystal has an inversion, which with time reversal keeps every level twofold, so no band's spins are split.", "Coordinates of k are in the reciprocal axes of the conventional cell.", "The remaining notes are on the crystal's structure and ground state.", "r²SCAN puts Cu's and Ag's filled d levels too high, so such a compound's gap is typically 0.8 to 1.5 eV too narrow, and can close."], "caution": "The crystal's structure or ground state is in some doubt; see the notes after the results.", "values": {"r²SCAN_gap_without_the_coupling_eV": 0.43, "r²SCAN_gap_with_the_coupling_eV": 0.41, "valence_top_at": "zone-boundary point k = (1, 0, −0.5)", "conduction_bottom_at": "zone-boundary point k = (0, 0, 0.5)", "valence_spin_splitting_meV": 0, "valence_spin_splitting_coefficient_α_eV_Å": 0, "conduction_spin_splitting_meV": 0, "conduction_spin_splitting_coefficient_α_eV_Å": 0}, "structure": {"cell": {"a": 8.609, "b": 5.506, "c": 7.072, "beta": 94.82}, "sites": [["Ag", "2a", 0, 0, 0], ["V", "2c", 0, 0, 0.5], ["V", "4i", 0.3432, 0, 0.2831], ["O", "4i", 0.2067, 0, 0.4472], ["O", "4i", 0.2518, 0, 0.0724], ["O", "8j", 0.0419, 0.2363, 0.6879]], "relaxed_in": "r²SCAN", "starting_structure": "a calculated one from the Open Quantum Materials Database"}, "ground_state": {"method": "r²SCAN", "program": "dft", "energy_above_hull_meV_per_atom": 70, "magnetic_order": "none"}, "notes_on_the_results": {"notes": ["Without the coupling, neither edge is a threefold level that lies clear of the other bands, so no split-off energy is given.", "The remaining notes are on the crystal's structure and ground state.", "The crystal lies 70 meV per atom above another structure of this formula, one from Alexandria in space group P2_1/m."]}, "run_times": {"this_property": ["r²SCAN+SOC single point with band energies (12 atoms, 96 k-points, with a search for the band edges over many further k-points): 13 s on 16 vCPUs (AMD EPYC)."]}}